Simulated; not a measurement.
{"formula": "SrAuZn3", "space_group": "I4mm", "property": "surface energy and work function", "of": {"face": "(1 0 1)", "terminations": ["Sr, with Zn at 1.00 Å and Au at 1.55 Å beneath it as cut", "Zn, with Zn at 0.50 Å and Au at 1.46 Å beneath it as cut"]}, "method": {"name": "r²SCAN on a slab", "program": "dft", "known_error": "In our r²SCAN tests, work functions were 0.2 eV too low on average and up to 0.7 (37 faces of 16 crystals), and five elements' mean surface energies within 21% of measurement; compounds' are untested."}, "notes": ["The surface stress is rough: in our test on one face of a metal, it went from 0.8 to 1.9 N/m with the mesh and the thickness.", "The cut breaks 23.5 Sr–Zn (3.35 to 3.52 Å), 11.7 Zn–Zn (2.57 to 3.06 Å), 7.8 Sr–Au (3.31 Å) and 3.9 Au–Zn (2.64 Å) bonds per nm², for the two new faces together.", "The slab's two sides differ, so its energy and stress are their means, and any pair of numbers is in the order of the terminations.", "The slab is bare and stoichiometric. A learned potential (PET-OMat) chose its cut and starting positions, from which r²SCAN relaxed it, with its middle held. A reconstruction may have been missed, and no other thickness was tried.", "The values leave out spin–orbit coupling."], "values": {"mean_surface_energy_J_per_m2": 0.91, "work_function_eV": [2.33, 4.01], "mean_tensile_surface_stress_averaged_over_directions_N_per_m": 0.0, "outer_atoms_move_out_from_slab_middle_A": [{"Sr": -0.19}, {"Zn": -0.38}]}, "structure": {"cell": {"a": 4.332, "c": 10.983}, "sites": [["Sr", "2a", 0, 0, 0], ["Au", "2a", 0, 0, 0.3855], ["Zn", "2a", 0, 0, 0.6227], ["Zn", "4b", 0, 0.5, 0.2479]], "relaxed_in": "r²SCAN", "starting_structure": "a calculated one from the Alexandria database", "slab": {"atoms": 20, "thickness_A": 16.1, "surface_cell": {"a": 4.33, "b": 6.29, "gamma": 110.1}}}, "ground_state": {"method": "r²SCAN", "program": "dft", "energy_above_hull_meV_per_atom": 33, "magnetic_order": "none"}, "notes_on_the_results": {"notes": ["Another cut of this face gives 0.94 J/m², as the mean of its two sides."]}, "run_times": {"this_property": ["The learned potential PET-OMat, first guess at the structure, which DFT may not use (5 atoms): 9 s on 4 vCPUs (Intel Xeon).", "The learned potential PET-OMat, screening and relaxations of candidate slabs, 3 runs (at most 112 atoms): from 45 s (1 face) to 3.6 min (13 faces) on 16 vCPUs, summing to 5.1 min.", "r²SCAN relaxation in a fixed cell (30 atoms, 36 k-points, cell with vacuum, 5 steps): 2.3 min on 4 vCPUs (Intel Xeon 6975P-C).", "r²SCAN relaxation in a fixed cell, 4 runs (cell with vacuum): from 17 s (15 atoms, 81 k-points, 4 steps) to 2.0 min (40 atoms, 36 k-points, 4 steps) on 16 vCPUs (Intel Xeon), summing to 4.4 min.", "r²SCAN single point, 5 runs: from 73 s (5 atoms, 2,028 k-points) to 6.0 min (30 atoms, 81 k-points, cell with vacuum) on 4 vCPUs (Intel Xeon), summing to 13 min.", "r²SCAN single point, 5 runs: from 43 s (10 atoms, 972 k-points) to 71 s (20 atoms, 169 k-points, cell with vacuum) on 16 vCPUs, summing to 4.6 min.", "Together these used 4.8 vCPU-hours.", "These runs were for 5 cuts of its faces together."]}}